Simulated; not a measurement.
{"formula": "C17H11BrN2", "space_group": "P-1", "property": "spin–orbit splittings at the band edges", "method": {"name": "r²SCAN with spin–orbit coupling", "program": "dft", "known_error": "In our tests on 11 semiconductors with no atom heavier than tellurium, r²SCAN's split-off energies were typically 5% under the measured ones (in Carrier and Wei, arXiv:cond-mat/0403409), while its gaps are usually too narrow, and its spin splittings have had only one test against measurement (Sakano et al., arXiv:1205.3005)."}, "notes": ["The bands, and so the gap, were made self-consistent with spin–orbit coupling, with no atom moved.", "The crystal has an inversion, which with time reversal keeps every level twofold, so no band's spins are split.", "Coordinates of k are in the reciprocal axes of the conventional cell."], "caution": "The crystal's structure or ground state is in some doubt; see the notes after the results.", "structure": {"cell": {"a": 8.014, "b": 8.763, "c": 9.49, "alpha": 75.79, "beta": 81.91, "gamma": 76.67}, "sites": [["C", "2i", 0.0599, 0.2659, 0.4458], ["C", "2i", 0.0896, 0.1354, 0.5597], ["C", "2i", 0.1507, 0.2055, 0.9601], ["C", "2i", 0.1754, 0.3239, 0.8322], ["C", "2i", 0.175, 0.2268, 0.0931], ["C", "2i", 0.2203, 0.4623, 0.8405], ["C", "2i", 0.2224, 0.369, 0.1062], ["C", "2i", 0.243, 0.492, 0.9764], ["C", "2i", 0.2471, 0.3945, 0.241], ["C", "2i", 0.2834, 0.6343, 0.9909], ["C", "2i", 0.2937, 0.5344, 0.2539], ["C", "2i", 0.3128, 0.659, 0.1248], ["C", "2i", 0.3202, 0.5594, 0.3907], ["C", "2i", 0.3355, 0.1532, 0.441], ["C", "2i", 0.3609, 0.7998, 0.1406], ["C", "2i", 0.3646, 0.6975, 0.4009], ["C", "2i", 0.387, 0.8182, 0.2742], ["H", "2i", -0.0029, 0.0883, 0.6434], ["H", "2i", 0.0544, 0.6491, 0.589], ["H", "2i", 0.1136, 0.0968, 0.9518], ["H", "2i", 0.1594, 0.3032, 0.7273], ["H", "2i", 0.1569, 0.1356, 0.191], ["H", "2i", 0.2424, 0.552, 0.7427], ["H", "2i", 0.3052, 0.4659, 0.4876], ["H", "2i", 0.3824, 0.7156, 0.5064], ["H", "2i", 0.3798, 0.8921, 0.044], ["H", "2i", 0.4276, 0.9249, 0.2831], ["H", "2i", 0.4708, 0.132, 0.404], ["N", "2i", 0.218, 0.2763, 0.37], ["N", "2i", 0.2617, 0.0661, 0.5558], ["Br", "2i", 0.2901, 0.8041, 0.8221]], "relaxed_in": "r²SCAN+rVV10", "starting_structure": "a measured one from the Crystallography Open Database"}, "values": {"r²SCAN_gap_without_the_coupling_eV": 1.8, "r²SCAN_gap_with_the_coupling_eV": 1.79, "valence_top_at": "near k = (−0.17, 0.46, 0.25)", "conduction_bottom_at": "zone-boundary point k = (0, 0, 0.5)", "valence_spin_splitting_meV": 0, "valence_spin_splitting_coefficient_α_eV_Å": 0, "conduction_spin_splitting_meV": 0, "conduction_spin_splitting_coefficient_α_eV_Å": 0}, "ground_state": {"method": "r²SCAN+rVV10", "program": "dft", "energy_above_hull_meV_per_atom": 252, "magnetic_order": "none"}, "notes_on_the_results": {"notes": ["Without the coupling, neither edge is a threefold level that lies clear of the other bands, so no split-off energy is given.", "The remaining notes are on the crystal's structure and ground state.", "In our tests on crystals of molecules, so narrow a gap in r²SCAN+rVV10 was typically 25 to 40% narrower than HSE06's, which may itself be too narrow."]}, "run_times": {"this_property": ["r²SCAN single point, 2 runs (62 atoms): 11 s (18 k-points) and 36 s (80 k-points) on 16 vCPUs (Intel Xeon).", "r²SCAN single point with band energies, 2 runs (62 atoms, 18 k-points): 17 s (bands at 97 k-points) and 54 s (bands at 52 k-points) on 16 vCPUs.", "r²SCAN+SOC single point with band energies (62 atoms, 18 k-points, with a search for the band edges over many further k-points): 18 s on 16 vCPUs (AMD EPYC).", "Together these used 36 vCPU-minutes."]}}